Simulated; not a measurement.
{"formula": "Cr3S4", "space_group": "Fd-3m", "property": "magnetocrystalline anisotropy and orbital moments", "method": {"name": "r²SCAN with spin–orbit coupling, by second variation with a local stand-in for r²SCAN's exchange–correlation kernel in the spins' response", "program": "dft", "known_error": "We haven't tested its orbital moments against measurements."}, "notes": ["Orbital moments are means over a site's atoms, within atomic spheres, in second variation, and positive where parallel to the atom's spin.", "The finest k-mesh has 216 points, with 143 empty bands and a smearing of 0.1 eV.", "An element's sites are numbered as they come in the structure.", "The remaining notes are on the crystal's structure and ground state.", "Without a U, r²SCAN can turn an insulating sulfide or selenide with moments into a metal, as r²SCAN did GaV₄S₈ in our tests, though most such metals had no gap in HSE06 either.", "r²SCAN can give a metal moments that are too large, or that the real one lacks, and can choose the wrong order.", "r²SCAN's large moments on Cr made several metals' volumes over 5% too large in our tests."], "caution": "The crystal's structure or ground state is in some doubt; see the notes after the results.", "structure": {"origin_choice": 2, "cell": {"a": 10.061}, "sites": [["Cr", "8a", 0.125, 0.125, 0.125], ["Cr", "16d", 0.5, 0.5, 0.5], ["S", "32e", 0.2596, 0.2596, 0.2596]], "relaxed_in": "r²SCAN", "starting_structure": "a calculated one from the Open Quantum Materials Database"}, "values": {"anisotropy_constant_MJ_per_m3": null, "spin_magnetisation_T": 0.92, "orbital_moments_μB": {"spins along a": {"Cr1": -0.021, "Cr2": -0.019}}}, "ground_state": {"method": "r²SCAN", "program": "dft", "energy_above_hull_meV_per_atom": 24, "magnetic_order": "ferromagnetic"}, "notes_on_the_results": {"notes": ["Spin–orbit coupling is added to the collinear state by second variation. In r²SCAN the spin moments within atomic spheres are Cr1 3.24, Cr2 2.96, S −0.13 μB.", "The crystal and its order are cubic, so to second order in the coupling no direction is favoured. The fourth-order constant that is left isn't calculated. In a metal it is usually some hundredths of a MJ/m³, but can be much more where an atom has a large orbital moment.", "The remaining notes are on the crystal's structure and ground state.", "The crystal lies 24 meV per atom above another structure of this formula, one from the Materials Project in space group C2/m.", "The Cr ions lie on a symmetry axis and, by a rough count from the net moment, may have their d level partly filled, and no run started from a Jahn–Teller distortion that alternates from ion to ion. So r²SCAN could have missed a gap that needs such a distortion, or an order of the orbitals or charges."]}, "run_times": {"this_property": ["r²SCAN single point with force-theorem magnetic anisotropy (14 atoms, 6×6×6 k-mesh, spin-polarised): 27 s on 16 vCPUs (AMD EPYC)."]}}